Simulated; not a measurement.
{"formula": "Al2.5B1.5C3", "space_group": "R-3m", "property": "random alloy", "of": {"alloy": "(Al1-xBx)4C3", "x": 0.375}, "method": {"name": "r²SCAN on a special quasirandom cell of 126 atoms, at 0 K and without the entropy of mixing; the gap is HSE06's without spin–orbit coupling, self-consistent on one k-point, plus what a dense mesh adds in the end members, and with degenerate band edges averaged", "program": "The DFT code, and icet 4.0 for the arrangement", "known_error": "In our tests on 150 semiconductors to which it gave 1 to 4 eV, HSE06 missed the measured gap by 0.3 eV on average, and was up to about 1 eV too narrow in ionic ones."}, "notes": ["The distances are means over each shared site's 1 or 3 nearest atoms in the structure that is given, and leave out any bond that the cell has formed since.", "B is spread evenly over 2 kinds of site, though real atoms may prefer one.", "The formation energy is relative to fcc Al, α-rhombohedral B and graphite.", "Coordinates of k are in the reciprocal axes of the conventional cell."], "caution": "Some of these results are doubtful; see the notes after them.", "values": {"band_gap_eV": 1.97, "band_gap_with_spin_orbit_eV": 1.97, "gap_type": null, "bowing_at_this_x_eV": null, "end_members_gaps_in_this_structure_eV": {"Al4C3": 2.15, "B4C3": 1.73}, "mixing_energy_meV_per_atom": 88.9, "interaction_parameter_eV_per_shared_site": 0.664, "formation_energy_eV_per_atom": 0.052, "density_g_per_cm3": 2.91, "volume_Å3_per_atom": 9.77, "volume_above_vegards_law_percent": 4.9, "mean_lengths_of_the_given_structures_bonds_Å": {"Al–C": 1.97, "B–C": 1.66}}, "structure": {"cell": {"a": 3.142, "c": 24.002}, "sites": [[{"Al": 0.625, "B": 0.375}, "6c", 0, 0, 0.1271], [{"Al": 0.625, "B": 0.375}, "6c", 0, 0, 0.2932], ["C", "3a", 0, 0, 0], ["C", "6c", 0, 0, 0.2197]], "relaxed_in": "r²SCAN", "starting_structure": "one between the relaxed Al4C3 and B4C3, both begun in the structure of Al4C3, which is a measured one from the Crystallography Open Database"}, "ground_state": {"method": "r²SCAN", "program": "dft", "energy_above_hull_meV_per_atom": 250}, "notes_on_the_results": {"notes": ["The cell didn't keep the structure that is given, since its atoms moved up to 1.0 Å from their sites, so its values are those of a distorted form.", "The conduction bottom has only 38% of its weight at zone-boundary point k = (0.5, 0, 0.5), unlike an end member's, so the gap counts as neither direct nor indirect. It may be narrower in a larger cell.", "The bowing has no value, since a band edge is unlike the end members'. Taken as they stand, the gaps would give 0.11 eV.", "Among measured and predicted phases the hull is of Al3BC3 (P6_3cm), B4C (Cm) and C, and lies 161 meV per atom below the end members in this structure, from which the mixing energy is taken.", "The structure is the supercell's average, in Al4C3's symmetry, and the atoms lie up to 1.03 Å from its sites. A learned potential took the relaxation's first steps, and DFT finished it."]}, "run_times": {"this_property": ["r²SCAN single point, 2 runs (7 atoms): 3 s (121 k-points, spin-polarised) and 3 s (578 k-points) on 4 vCPUs (AMD EPYC).", "r²SCAN relaxation (7 atoms, 121 k-points, 5 steps): 3 s on 4 vCPUs (AMD EPYC).", "r²SCAN single point with band energies, 2 runs (7 atoms, 121 k-points): 3 s (bands at 95 k-points) and 9 s (bands at 22 k-points) on 4 vCPUs.", "The learned potential PET-MAD, first guess at the structure, which DFT may not use (7 atoms): 14 s on 4 vCPUs (AMD EPYC).", "r²SCAN single point, 4 runs (7 atoms): from 4 s (242 k-points, spin-polarised) to 13 s (1,024 k-points) on 4 vCPUs, summing to 29 s.", "r²SCAN relaxation (7 atoms, 432 k-points, 11 steps): 12 s on 4 vCPUs (Intel Xeon).", "r²SCAN relaxation (126 atoms, 2×2×2 k-mesh, 7 steps): 50 s on 16 vCPUs (Intel Xeon).", "r²SCAN single point with band energies, 5 runs (7 atoms): from 4 s (242 k-points, bands at 19 k-points) to 7 s (242 k-points, bands at 20 k-points) on 4 vCPUs, summing to 30 s.", "r²SCAN single point with band energies (126 atoms, 1 k-point, bands at 4 k-points): 15 s on 16 vCPUs (Intel Xeon).", "The learned potential PET-MAD, relaxations of the shaken end members, with the choice of their supercell (126 atoms): 35 s on 4 vCPUs (Intel Xeon).", "HSE06 single point with band energies, 4 runs (7 atoms, bands at 5 k-points): from 4 s to 10 s (both of those: 18 k-points) on 16 vCPUs, summing to 34 s.", "icet and the learned potential PET-MAD, search for a special quasirandom structure, and its relaxation to start DFT from (126 atoms): 85 s on 4 vCPUs (Intel Xeon).", "r²SCAN+SOC single point with band energies, 2 runs (7 atoms, 18 k-points, bands at 5 k-points): 6 to 7 s each on 4 vCPUs (Intel Xeon).", "HSE06 single point with unfolded bands (126 atoms, 1 k-point, bands at 2 k-points): 5.3 min on 16 vCPUs (Intel Xeon).", "Together these used 2.1 vCPU-hours.", "Its runs, timed or not, include those on its pure end members."]}}